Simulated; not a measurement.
{"material": "amorphous SiO₂/largely crystalline HfO₂ with an oxide layer of 75% Ti and 25% Lu", "family": "dipole layers between amorphous silica and largely crystalline hafnia", "design": {"dopant": "Ti", "codopant": "Lu", "share": 25}, "added_cations_1e14_per_cm2": {"Lu": 1.81, "Ti": 5.44}, "method": "Learned potentials made this structure. NEP89 quenched the two films, and PET-MAD relaxed them, and then, with every mass set to 25 u, melted the middle of the stack at 5000 K, held it at 3200 K for 4.5 ps, cooled it to 1400 K in 9 ps and then to 100 K, and relaxed it. r²SCAN at 500 eV (PAW, Γ point, dipole correction) then relaxed it for up to 12 steps, towards 0.12 eV/Å. Atoms tagged 0 stayed where the potentials put them, and those tagged 2 moved as one body. The undoped stacks' and crystalline oxides' values were calculated beforehand in the DFT code, with the same PAW files. A threshold shift is the vacuum step of a blank, which is the same stack with a layer of HfO₂, less this stack's.", "check_against_measurements": "This method missed its check: for six elements, differences between mean shifts were 0.32 V off, where 0.25 was allowed and predicting no change gives 0.44. That supports a large change's direction, and not its size. The other quantities are unchecked. No measured shift was compared for Lu. Measured with Ti alone, in other stacks: about +0.25 V for 1 nm of its oxide (Maeng et al., Applied Physics Letters 96, 082905, 2010).", "limits": "There is no silicon channel, gate metal or fixed charge, and the layer was put at the interface by hand. The potentials have no explicit long-range electrostatics. PET-MAD's energies favour large dipoles more than r²SCAN's do, so it probably exaggerates differences between layers. The slab's free faces can set its gap. The melt's height is fixed by an assumed volume for each oxide, which the added thickness mostly repeats.", "note": "This is one small glass. Its step scatters from glass to glass by 0.6 to 1.2 V, depending on the layer, so only the mean of many is a prediction. A state's shares are as the DFT code divides it among the atoms, and another division would give other shares.", "zero_of_the_shifts": "The blank only adds HfO₂ to HfO₂, which should shift nothing, yet its vacuum step lies 0.26 ± 0.05 V from that of the stack with no layer, for an unknown cause. So the zero of these shifts is unsure by about that much, and those from the blank were mostly more negative than the measured ones. This layer's mean shift is negative from the blank and positive from the stack with no layer, so the calculation doesn't show which way it moves a threshold.", "threshold_shift_of_all_cells_V": {"mean": -0.099, "standard_error": 0.064, "cells": 126, "mean_from_the_stack_with_no_layer": 0.167}, "r2SCAN": {"vacuum_step_hafnia_less_silica_eV": -1.71, "slab_gap_eV": 3.081, "highest_filled_state_shares": {"O": 0.91, "Si": 0.03, "Hf": 0.0, "Ti": 0.01, "Lu": 0.05}, "lowest_empty_state_shares": {"O": 0.19, "Si": 0.0, "Hf": 0.02, "Ti": 0.79, "Lu": 0.0}, "threshold_shift_V": -0.131, "largest_force_left_eV_per_angstrom": 0.101, "dopants": {"Lu": {"effective_coordination_number": 4.84, "oxygen_bond_angstrom": 2.187, "share_of_its_oxygens_on_Si": 0.6, "share_of_its_oxygens_on_Hf": 0.3}, "Ti": {"effective_coordination_number": 4.53, "oxygen_bond_angstrom": 1.886, "share_of_its_oxygens_on_Si": 0.32, "share_of_its_oxygens_on_Hf": 0.41}}, "Si_O_Si_bridges": 40, "oxygens_on_one_Si": 15, "O_O_bonds": 0}, "structure_from_the_learned_potentials": {"cell_angstrom": [10.5, 10.5, 29.0], "elements": "O Si O Si O O Si Si O Si O Si O O O O Si O O O O Si Si O O O Si O O O O O Si O O O O Si O O O O Si O O Si Si Si O O O Si O O Si O O O O O O Si Si O O O O O Si Si Si Si O Hf O O Hf O O O Hf Hf O O O Hf O Hf O Hf O O Hf O O O O Hf O O O O O Hf Hf O O Hf Hf O O Hf Hf O Hf O O Hf O O O O O O O O Hf O Hf O Hf O O O O O O Hf O O O Hf Hf Hf Ti Lu Ti O O O Ti O O O Ti O O Ti O O O Lu O O O Ti O", "tags": "00111000011111000101011110011001010101110110101111110011011000000000001111222222211212111121222212111111212122222222212111122221112212121111211111111111111111111111111", "positions_angstrom": [[10.264, 2.8, 5.417], [2.263, 7.018, 6.961], [1.104, 7.326, 13.323], [7.67, 2.671, 10.774], [4.078, 7.38, 10.74], [3.798, 2.827, 8.206], [10.419, 5.594, 7.457], [8.931, 3.667, 5.926], [3.517, 6.931, 5.958], [4.635, 7.145, 12.25], [4.27, 0.959, 9.983], [3.964, 2.542, 9.778], [10.462, 1.83, 16.565], [6.58, 10.124, 10.759], [2.628, 7.058, 8.542], [5.298, 7.05, 7.782], [6.586, 6.3, 8.374], [7.894, 1.596, 11.989], [7.691, 7.498, 8.439], [8.535, 6.502, 10.651], [1.378, 5.684, 6.778], [7.411, 10.452, 12.135], [4.182, 8.488, 14.711], [9.054, 2.593, 9.916], [0.53, 0.405, 10.897], [4.754, 1.205, 6.265], [3.985, 2.627, 6.602], [6.492, 2.063, 9.781], [0.858, 9.75, 16.582], [5.816, 10.239, 8.235], [1.142, 0.468, 6.047], [4.409, 8.547, 13.081], [9.658, 3.0, 8.487], [0.789, 10.193, 14.119], [2.437, 2.69, 6.053], [8.442, 0.781, 15.206], [10.167, 6.987, 8.233], [7.135, 5.736, 11.095], [3.707, 3.556, 10.871], [4.636, 9.757, 15.634], [7.506, 3.908, 5.139], [1.738, 8.59, 10.51], [5.816, 0.522, 9.665], [3.308, 9.922, 7.357], [0.387, 2.444, 14.095], [5.055, 7.336, 6.195], [0.602, 9.617, 9.972], [9.04, 7.452, 9.366], [6.225, 5.644, 9.774], [7.448, 4.148, 11.415], [9.642, 8.835, 9.898], [1.953, 6.081, 12.698], [1.452, 8.335, 6.453], [1.031, 9.946, 8.454], [2.559, 7.255, 10.156], [1.589, 4.83, 13.726], [5.306, 8.948, 5.971], [1.809, 6.084, 11.073], [6.173, 6.519, 12.179], [5.923, 6.235, 5.329], [10.247, 4.506, 8.639], [1.723, 9.815, 7.032], [6.281, 4.722, 5.901], [6.855, 5.044, 7.39], [4.933, 3.802, 5.973], [8.547, 2.899, 7.308], [9.44, 5.187, 6.235], [0.447, 2.175, 7.902], [0.943, 2.064, 6.332], [4.836, 10.209, 6.93], [0.487, 3.964, 14.657], [8.84, 1.632, 16.524], [3.57, 6.136, 13.006], [9.313, 1.567, 19.76], [0.662, 6.375, 23.797], [0.657, 8.816, 23.859], [9.411, 2.428, 23.436], [2.408, 6.424, 21.839], [4.157, 6.374, 23.796], [2.409, 1.176, 21.855], [2.408, 7.67, 23.428], [4.181, 9.196, 18.665], [5.827, 1.421, 15.594], [9.408, 9.149, 22.046], [3.1, 0.315, 18.0], [5.911, 2.428, 23.436], [0.668, 7.824, 19.97], [5.823, 1.447, 19.691], [5.182, 7.251, 15.044], [2.4, 6.733, 19.775], [5.905, 6.428, 21.838], [4.332, 4.904, 16.481], [0.661, 5.011, 22.32], [2.409, 3.894, 22.039], [7.66, 8.817, 23.861], [0.659, 3.573, 23.855], [7.529, 7.831, 19.64], [9.408, 7.672, 23.429], [7.411, 2.649, 19.598], [9.629, 5.604, 18.044], [4.112, 10.497, 20.262], [0.75, 2.497, 20.031], [5.058, 2.336, 17.824], [9.408, 6.809, 19.701], [4.159, 10.263, 22.337], [0.705, 5.28, 20.152], [9.412, 6.424, 21.842], [0.793, 4.056, 18.482], [7.66, 10.264, 22.339], [5.91, 3.899, 22.041], [7.66, 1.131, 23.814], [2.409, 2.426, 23.437], [0.659, 10.263, 22.337], [9.413, 3.894, 22.037], [7.662, 5.011, 22.318], [0.662, 1.129, 23.813], [4.157, 8.815, 23.857], [7.915, 4.261, 18.168], [4.16, 1.129, 23.812], [9.398, 7.818, 14.902], [5.428, 7.603, 17.967], [9.529, 3.173, 18.587], [4.19, 7.804, 20.149], [5.91, 9.153, 22.049], [7.662, 3.573, 23.851], [5.91, 1.18, 21.855], [5.908, 7.671, 23.428], [0.689, 6.924, 16.224], [7.668, 9.411, 18.294], [7.722, 0.096, 20.185], [4.159, 5.01, 22.32], [2.408, 9.149, 22.046], [9.528, 8.433, 18.242], [9.41, 1.175, 21.856], [2.419, 2.892, 18.206], [7.657, 6.376, 23.792], [7.701, 5.757, 16.517], [2.478, 1.456, 19.691], [7.797, 5.369, 20.139], [4.159, 2.606, 20.102], [4.158, 3.572, 23.853], [5.899, 6.568, 19.795], [4.085, 4.031, 18.454], [5.806, 6.246, 16.543], [4.316, 1.096, 16.536], [2.501, 5.829, 15.864], [0.695, 8.349, 14.826], [8.799, 9.766, 12.413], [2.425, 5.485, 18.151], [8.706, 0.681, 17.91], [0.739, 9.148, 18.399], [7.247, 9.133, 16.396], [4.116, 5.283, 20.153], [1.112, 4.184, 16.169], [9.457, 6.314, 15.879], [5.976, 5.039, 18.396], [9.654, 4.918, 14.697], [1.134, 0.858, 15.56], [0.626, 0.016, 19.686], [7.956, 2.968, 16.645], [2.716, 7.998, 15.204], [10.144, 0.828, 12.677], [5.827, 10.395, 18.304], [2.414, 8.235, 18.291], [2.828, 1.523, 15.589], [6.737, 10.433, 15.169], [6.437, 10.262, 13.392]]}, "structure_after_r2SCAN": {"cell_angstrom": [10.5, 10.5, 29.0], "elements": "O Si O Si O O Si Si O Si O Si O O O O Si O O O O Si Si O O O Si O O O O O Si O O O O Si O O O O Si O O Si Si Si O O O Si O O Si O O O O O O Si Si O O O O O Si Si Si Si O Hf O O Hf O O O Hf Hf O O O Hf O Hf O Hf O O Hf O O O O Hf O O O O O Hf Hf O O Hf Hf O O Hf Hf O Hf O O Hf O O O O O O O O Hf O Hf O Hf O O O O O O Hf O O O Hf Hf Hf Ti Lu Ti O O O Ti O O O Ti O O Ti O O O Lu O O O Ti O", "tags": "00111000011111000101011110011001010101110110101111110011011000000000001111222222211212111121222212111111212122222222212111122221112212121111211111111111111111111111111", "positions_angstrom": [[10.264, 2.8, 5.417], [2.263, 7.018, 6.961], [1.43, 7.046, 13.295], [7.736, 2.59, 10.783], [4.151, 7.4, 10.704], [3.798, 2.827, 8.206], [10.419, 5.594, 7.457], [8.931, 3.667, 5.926], [3.517, 6.931, 5.958], [4.805, 7.082, 12.16], [4.288, 0.94, 9.981], [3.829, 2.482, 9.776], [10.959, 1.54, 16.478], [6.593, 10.069, 10.727], [2.628, 7.058, 8.542], [5.298, 7.05, 7.782], [6.586, 6.3, 8.374], [7.951, 1.496, 11.977], [7.691, 7.498, 8.439], [8.628, 6.429, 10.588], [1.378, 5.684, 6.778], [7.498, 10.353, 12.062], [4.527, 8.271, 14.689], [9.1, 2.544, 9.911], [0.595, 0.336, 10.912], [4.754, 1.205, 6.265], [3.985, 2.627, 6.602], [6.554, 2.013, 9.794], [1.286, 9.474, 16.474], [5.816, 10.239, 8.235], [1.142, 0.468, 6.047], [4.627, 8.426, 13.07], [9.658, 3.0, 8.487], [1.122, 9.918, 14.025], [2.437, 2.69, 6.053], [8.948, 0.495, 15.02], [10.167, 6.987, 8.233], [7.25, 5.66, 11.045], [3.487, 3.443, 10.893], [5.058, 9.464, 15.668], [7.506, 3.908, 5.139], [1.711, 8.492, 10.515], [5.838, 0.515, 9.664], [3.308, 9.922, 7.357], [0.781, 2.169, 14.026], [5.055, 7.336, 6.195], [0.617, 9.565, 9.962], [9.053, 7.449, 9.343], [6.278, 5.593, 9.765], [7.524, 4.081, 11.407], [9.636, 8.839, 9.862], [2.239, 5.825, 12.588], [1.452, 8.335, 6.453], [1.031, 9.946, 8.454], [2.618, 7.22, 10.145], [1.963, 4.532, 13.569], [5.306, 8.948, 5.971], [1.991, 5.946, 10.99], [6.346, 6.506, 12.113], [5.923, 6.235, 5.329], [10.247, 4.506, 8.639], [1.723, 9.815, 7.032], [6.281, 4.722, 5.901], [6.855, 5.044, 7.39], [4.933, 3.802, 5.973], [8.547, 2.899, 7.308], [9.44, 5.187, 6.235], [0.447, 2.175, 7.902], [0.943, 2.064, 6.332], [4.836, 10.209, 6.93], [0.903, 3.693, 14.542], [9.338, 1.328, 16.365], [3.846, 5.963, 12.886], [9.789, 1.264, 19.594], [1.143, 6.055, 23.619], [1.137, 8.497, 23.681], [9.892, 2.109, 23.258], [2.888, 6.104, 21.66], [4.638, 6.054, 23.618], [2.889, 0.857, 21.676], [2.888, 7.35, 23.25], [4.656, 8.894, 18.465], [6.348, 1.11, 15.567], [9.889, 8.829, 21.867], [3.58, 0.05, 17.829], [6.391, 2.109, 23.258], [1.129, 7.508, 19.816], [6.283, 1.144, 19.535], [5.475, 6.978, 14.952], [2.873, 6.437, 19.606], [6.386, 6.108, 21.66], [4.772, 4.589, 16.312], [1.142, 4.692, 22.142], [2.889, 3.575, 21.861], [8.14, 8.497, 23.682], [1.14, 3.254, 23.677], [7.991, 7.52, 19.488], [9.889, 7.353, 23.251], [7.87, 2.332, 19.429], [10.068, 5.303, 17.862], [4.57, 10.186, 20.083], [1.229, 2.18, 19.852], [5.526, 2.048, 17.694], [9.869, 6.488, 19.535], [4.639, 9.944, 22.158], [1.179, 4.968, 19.972], [9.892, 6.105, 21.664], [1.256, 3.746, 18.295], [8.141, 9.945, 22.161], [6.391, 3.58, 21.863], [8.141, 0.812, 23.635], [2.89, 2.107, 23.259], [1.139, 9.944, 22.159], [9.893, 3.575, 21.859], [8.143, 4.691, 22.14], [1.143, 0.81, 23.635], [4.638, 8.495, 23.679], [8.361, 3.943, 18.0], [4.641, 0.809, 23.634], [9.781, 7.556, 14.854], [5.899, 7.288, 17.792], [9.984, 2.901, 18.476], [4.674, 7.51, 19.966], [6.391, 8.833, 21.871], [8.143, 3.254, 23.673], [6.39, 0.861, 21.676], [6.389, 7.351, 23.25], [1.108, 6.628, 16.123], [8.145, 9.101, 18.145], [8.221, -0.217, 20.018], [4.639, 4.691, 22.142], [2.888, 8.83, 21.868], [9.982, 8.099, 18.087], [9.89, 0.856, 21.678], [2.896, 2.599, 18.039], [8.138, 6.057, 23.613], [8.126, 5.443, 16.359], [2.96, 1.163, 19.529], [8.266, 5.054, 19.967], [4.624, 2.314, 19.955], [4.639, 3.252, 23.675], [6.367, 6.269, 19.619], [4.545, 3.743, 18.293], [6.24, 5.93, 16.368], [4.756, 0.825, 16.412], [2.957, 5.585, 15.697], [1.065, 8.088, 14.771], [8.87, 9.631, 12.324], [2.892, 5.206, 17.976], [9.172, 0.374, 17.733], [1.185, 8.829, 18.269], [7.705, 8.822, 16.253], [4.579, 4.985, 19.984], [1.568, 3.917, 16.028], [9.887, 6.014, 15.776], [6.431, 4.742, 18.224], [10.065, 4.629, 14.576], [1.596, 0.56, 15.429], [1.089, -0.3, 19.532], [8.463, 2.665, 16.477], [3.068, 7.796, 15.178], [10.291, 0.595, 12.767], [6.317, 10.082, 18.183], [2.874, 7.955, 18.147], [3.303, 1.198, 15.386], [7.199, 10.144, 15.056], [6.581, 10.103, 13.352]]}, "run_times": ["melt and quench of 2 cells with the learned potential PET-MAD, 64 runs (167 atoms): 2,076 to 5,847 s each on 4 vCPUs (AMD EPYC, Intel Xeon).", "r²SCAN relaxation, 128 runs (167 atoms): 122 to 1,165 s each on 16 vCPUs (AMD EPYC, Intel Xeon).", "HSE06 single point, 4 runs (167 atoms): 754 to 1,381 s each on 16 vCPUs (Intel Xeon)."]}